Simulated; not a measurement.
{"fragment": "NiCl2", "formula": "NiCl2", "face": "NiSi(111)", "about": "Part of a network of reactions for the thermal atomic layer deposition of NiSi on itself. The slab was cut from the crystal at rev-vdW-DF2's lattice (a = 5.156, b = 3.364, c = 5.600 Å), and is 8.2 Å thick, with its lowest 57% of atoms held and Ni and Si outermost. In rev-vdW-DF2 it had the lowest surface energy, by only 1 to 3%, of 39 endings of 9 low-index faces that aren't polar, each in its smallest cell, at chemical potentials midway between those of the film's equilibria with its two neighbouring solids. In rev-vdW-DF2's tests of this slab with Cl, CO and an adatom, a finer k-mesh than the energies' moved an energy of adsorption by up to 0.01 eV (0.8%), a wider cell (where the site was the same) by 0.009 eV (0.7%), and more held layers by 0.03 eV (2.3%), where the percentages are of those energies' mean size.", "method": "Plane-wave PAW DFT. rev-vdW-DF2 made the structures and vibrations, from starts that learned potentials proposed, and r²SCAN+rVV10, optB88-vdW and RPBE are single points on those structures. optB88-vdW is close kin to rev-vdW-DF2, so their agreement shows little, and RPBE has no dispersion, so it binds large fragments too weakly. A star marks what is adsorbed. Each fragment is alone in its cell on a clean face, where a film that grows is crowded and rough. Energies are electronic, with no zero-point energy unless they say so. The slab is Ni42Si48, with its lowest 51 atoms held, in a cell of 1.16 nm² by 22.5 Å, with a dipole correction. Its k-mesh is 2×2 shifted for structures and 3×3 shifted for energies, which are extrapolated from a Gaussian smearing of 0.2 eV. Each energy had a search for lower electronic states. rev-vdW-DF2's also tested for a magnet, and the other methods have spin only where it found one. Free molecules and solids were relaxed in rev-vdW-DF2 too, in cells and meshes of their own, and each method has one cutoff for them and the slab. Atoms count as bonded within 1.22 times the sum of their covalent radii plus 0.1 Å, and hollows of different stacking aren't told apart. Wavenumbers are with the slab held still, so by the reduced mass the stretch of a bond to one of its atoms is too low, by up to about half where that atom is much the lighter.", "search": "The learned potential PET-MAD relaxed 112 starts, which were made by bringing the free molecule down onto the face, and as that could put its centre on the slab, 48 more that were docked. It then tried 64 changes to the lowest. Another learned potential relaxed 144 more starts. DFT relaxed 4 of the proposed structures.", "known_errors": ["Against 9 binding energies of H, O and small molecules on Ru, Rh and Ir, derived from measurements, the mean absolute error was 0.33 eV (29% of the mean size) in rev-vdW-DF2, 0.49 (43%) in r²SCAN+rVV10, 0.33 (29%) in optB88-vdW and 0.29 (25%) in RPBE. In rev-vdW-DF2, all of them were too strong. RPBE's error is mostly that of NH₃ and two alkanes, which it binds too weakly or not at all. In rev-vdW-DF2, 7 differences between them of over 0.2 eV (0.61 on average) were 25% off, and 100% had the right sign. So rev-vdW-DF2 missed our pass mark (0.2 eV and 25%, with differences under 50% off and 85% right in sign). Trends between faces are barely tested. No measured case had a halogen, a precursor or a large ligand, or was on Mo or a compound.", "In all 26 whole reactions that were checked against tabulated enthalpies (of metal halides, carbonyls and RuO₄), all four methods put the way from the gaseous precursor to the film too far uphill, by a mean 1.6 to 1.9 eV a molecule (47% to 57% of the mean size). Their spread doesn't show this error, and how it's shared among the steps is unknown.", "A random 75 early fragments were searched again, about three times as hard and from another seed. In rev-vdW-DF2 that found a state over 0.1 eV lower (3% of a mean formation energy) in 6 of them, by at most 0.8 eV. The larger ones among them had had about 50 to 65 starts on PET-MAD, where later ones have 112."], "first_starts_that_became_something_else_on_PET-MAD": {"NiCl* + Cl*": 30}, "adsorption_energy_eV": {"reaction": "NiCl2(g) → NiCl2*", "unpaired_electrons_in_the_gas": 2, "rev-vdW-DF2": -4.15, "r²SCAN+rVV10": -4.05, "optB88-vdW": -4.03, "RPBE": -2.95, "range": "1.20 eV, 32% of their mean size (0.12 eV without RPBE)", "signs": "agree"}, "formation_energy_eV": {"reaction": "Ni(solid) + 2 HCl(g) → NiCl2* + H2(g)", "rev-vdW-DF2": -2.72, "r²SCAN+rVV10": -2.98, "optB88-vdW": -2.76, "RPBE": -1.99, "range": "0.99 eV, 38% of their mean size (0.26 eV without RPBE)", "signs": "agree"}, "desorption": {"about": "Whole, by detailed balance with an ideal gas, assuming that every collision sticks with no barrier, on 15 sites a nm². It may react sooner. The adsorbate's atoms vibrate harmonically on a rigid slab, with imaginary modes and those under 50 cm⁻¹ raised to that, which understates the entropy of what is loosely bound.", "°C": [200, 300, 400], "rev-vdW-DF2_zero_point_change_on_adsorbing_eV": 0.03, "free_energy_of_adsorption_at_10_Pa_eV": {"rev-vdW-DF2": [-2.84, -2.57, -2.31], "r²SCAN+rVV10": [-2.74, -2.48, -2.22], "optB88-vdW": [-2.72, -2.46, -2.2], "RPBE": [-1.64, -1.37, -1.11]}, "log10_rate_constant_per_s": {"rev-vdW-DF2": [-26.3, -18.8, -13.5], "r²SCAN+rVV10": [-25.4, -18.0, -12.8], "optB88-vdW": [-25.1, -17.8, -12.7], "RPBE": [-13.6, -8.3, -4.6], "range": [12.7, 10.5, 8.9], "range_without_RPBE": [1.2, 1.0, 0.8]}}, "in_rev-vdW-DF2": {"bonded": "Ni to 2 Ni and 3 Si; Cl to 1 Ni; Cl to 1 Si", "bonds_to_the_slab_Å": {"Ni1–Si(s)": [2.27, 2.31, 2.45], "Ni1–Ni(s)": [2.55, 2.63], "Cl2–Ni(s)": [2.38], "Cl3–Si(s)": [2.16]}, "own_bonds_Å": {"Ni1–Cl2": 2.23, "Ni1–Cl3": 2.45}, "bader_charge_e": -1.1, "bader_charges_e": {"Ni1": 0.04, "Cl2": -0.48, "Cl3": -0.67}, "work_function_eV": {"clean": 4.92, "with_it": 5.14}, "d_band_centre_of_the_bonded_atoms_when_clean_eV": -2.1, "largest_move_of_a_slab_atom_Å": 0.17, "wavenumbers_cm-1": "68 77 89 137 155 174 186 290 297", "poses_and_their_eV_above_it_on_the_structures_mesh": [["Ni to 2 Ni and 3 Si; Cl to 1 Ni; Cl to 1 Si", 0.0], ["Ni to 2 Ni and 3 Si; Cl to 1 Si (×2)", 0.13], ["Ni to 2 Ni and 3 Si; Cl to 1 Si (×2)", 0.23], ["Ni to 2 Ni and 3 Si; Cl to 1 Ni; Cl to 1 Si", 0.29]], "structure_Å": "Ni1 0.00 0.00 0.58; Cl2 -1.64 0.25 2.06; Cl3 1.78 -0.67 2.13; Ni(s) 1.33 0.92 -1.39; Si(s) -0.66 1.84 -0.64; Si(s) -1.06 -1.82 -0.28; Ni(s) -2.52 0.21 -0.15; Si(s) 2.27 -0.74 0.02"}, "run_times": ["a search for a fragment's poses with the learned potential PET-MAD (93 atoms): 832 s on 16 vCPUs (AMD EPYC).", "relaxations with a learned potential, and not DFT (93 atoms): 15 s on one shared H100.", "rev-vdW-DF2 relaxation of a slab, 5 runs (90 to 93 atoms): 40 to 145 s each on 16 vCPUs (AMD EPYC).", "rev-vdW-DF2 single point on a slab, with a search for lower electronic states, 3 runs (90 to 93 atoms): 17 to 316 s each on 16 vCPUs (AMD EPYC).", "r²SCAN+rVV10 single point on a slab, with a search for lower electronic states, 2 runs (90 to 93 atoms): 106 to 212 s each on 16 vCPUs (AMD EPYC).", "optB88-vdW single point on a slab, with a search for lower electronic states, 2 runs (90 to 93 atoms): 37 to 66 s each on 16 vCPUs (AMD EPYC).", "RPBE single point on a slab, with a search for lower electronic states, 2 runs (90 to 93 atoms): 27 to 54 s each on 16 vCPUs (AMD EPYC).", "rev-vdW-DF2 force constants of an adsorbate by finite differences in the DFT code (93 atoms): 358 s on 16 vCPUs (AMD EPYC)."]}